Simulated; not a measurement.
{"formula": "Pt12In3Bi", "space_group": "P4/mmm", "property": "plasma frequency and Fermi velocity", "method": {"name": "r²SCAN", "program": "The DFT code and BoltzTraP2 26.3.1", "known_error": "In our tests on 28 metals, its plasma frequencies missed the measured ones by 13% in the median and were mostly too high, most of all in the magnets Fe and FeSn, at 1.7 and 2.6 times the measured."}, "notes": ["BoltzTraP2 interpolated the bands from 1309 irreducible k-points. The sums over the Fermi surface are at 300 K, without spin–orbit coupling. The plasma frequency is Drude's, unscreened. All electrons are taken to have one mean free path λ, which isn't calculated. Correlations that make electrons heavier are left out."], "values": {"plasma_frequency_eV": 2.56, "rms_fermi_velocity_1e5_m_per_s": 2.81, "resistivity_times_mean_free_path_1e-16_ohm_m2": 23.2, "lowest_plasma_frequency_eV": 1.68, "highest_plasma_frequency_eV": 2.9, "resistivity_times_mean_free_path_along_best_axis_1e-16_ohm_m2": 18.4, "resistivity_times_mean_free_path_along_worst_axis_1e-16_ohm_m2": 47.8}, "structure": {"cell": {"a": 4.037, "c": 16.201}, "sites": [["Pt", "1a", 0, 0, 0], ["Pt", "1b", 0, 0, 0.5], ["Pt", "2g", 0, 0, 0.2467], ["Pt", "4i", 0, 0.5, 0.1227], ["Pt", "4i", 0, 0.5, 0.3682], ["In", "1c", 0.5, 0.5, 0], ["In", "2h", 0.5, 0.5, 0.2435], ["Bi", "1d", 0.5, 0.5, 0.5]], "relaxed_in": "r²SCAN", "starting_structure": "a calculated one from the Alexandria database"}, "ground_state": {"method": "r²SCAN", "program": "dft", "energy_above_hull_meV_per_atom": 15, "magnetic_order": "none"}, "notes_on_the_results": {"notes": ["The plasma frequency is 2.90 eV in the ab plane and 1.68 along c, with a root mean square of 2.56. On their own k-mesh, these sums have 0.53 states per eV and atom at the Fermi level.", "The resistivity times λ is 18.4 × 10⁻¹⁶ Ω m² in the ab plane and 47.8 along c, with a harmonic mean of 23.2."]}, "run_times": {"this_property": ["r²SCAN single point with band energies, 10 runs (16 atoms, 196 k-points): from 11 s (bands at 40 k-points) to 83 s (bands at 320 k-points) on 16 vCPUs, summing to 7.4 min.", "BoltzTraP2, band interpolation and Boltzmann transport, 5 runs (16 atoms, 12 bands): from 3 s (40 irreducible k-points) to 13 s (1,309 irreducible k-points) on 4 vCPUs (Intel Xeon), summing to 27 s.", "Together these used 2.0 vCPU-hours."]}}